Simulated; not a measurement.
{"formula": "Ba3Ge2N2", "space_group": "P2_1/m", "property": "electron–phonon coupling and superconductivity", "method": {"name": "Harmonic phonons and their coupling to the electrons by linear response in r²SCAN, without spin–orbit coupling, and then the isotropic Eliashberg equations, with an assumed μ* of 0.13, the conventional value (arXiv:cond-mat/9604124), which we take at the phonons' root mean square energy", "program": "dft", "known_error": "In our tests on 39 superconductors it gave 0.3 to 5.5 times the measured transition temperature, and typically 1.3 times, on 20 its λ was typically 1.5 times the value inferred from experiment, and a few metals that hardly superconduct, or don't, got transitions of up to 12 K."}, "notes": ["The mesh of phonons stands for a supercell 12 Å wide. The electrons' smearing of 0.4 eV, with which the phonons were calculated, can hide a weak charge-density wave. For the sums over the Fermi surface, the phonons and their coupling were interpolated onto a much denser mesh.", "A transition temperature of zero means that none was found down to 0.1 K."], "caution": "Some of these results are doubtful; see the notes after them.", "structure": {"cell": {"a": 9.627, "b": 4.016, "c": 10.111, "beta": 113.66}, "sites": [["Ba", "2e", 0.0284, 0.25, 0.1738], ["Ba", "2e", 0.6158, 0.25, 0.8572], ["Ba", "2e", 0.8129, 0.25, 0.4415], ["Ge", "2e", 0.2469, 0.25, 0.8467], ["Ge", "2e", 0.4222, 0.25, 0.4452], ["N", "2e", 0.0702, 0.25, 0.6756], ["N", "2e", 0.181, 0.25, -0.0017]], "relaxed_in": "r²SCAN+rVV10", "starting_structure": "a measured one from the Crystallography Open Database"}, "values": {"electron_phonon_coupling_lambda": 0.23, "lambda_by_the_element_that_moves": {"Ba": 0.1, "Ge": 0.06, "N": 0.06}, "three_lowest_branches_share_of_lambda_percent": 7, "most_strongly_coupled_share_of_the_zone_that_gives_half_of_lambda_percent": 25, "superconducting_temperature_K": 0.0, "superconducting_temperature_at_other_mu_star_K": {"0.10": 0, "0.16": 0}, "superconducting_temperature_anisotropic_K": 0.0, "sommerfeld_coefficient_with_phonon_enhancement_mJ_per_K2_per_mol_of_formula_units": 3.9, "states_of_both_spins_at_fermi_level_per_eV_per_atom": 0.19, "plasma_energy_eV": 2.0, "root_mean_square_fermi_speed_1e6_m_per_s": 0.45, "coupling_weighted_logarithmic_mean_phonon_energy_meV": 17, "coupling_weighted_root_mean_square_phonon_energy_meV": 30, "lambda_times_mean_square_phonon_energy_meV2": 210, "phonon_energy_below_which_half_of_lambda_lies_meV": 14, "highest_phonon_energy_meV": 78}, "ground_state": {"method": "r²SCAN+rVV10", "program": "dft", "energy_above_hull_meV_per_atom": 0, "magnetic_order": "none"}, "notes_on_the_results": {"notes": ["The values aren't for the structure given, but for the one to which it relaxes again in r²SCAN without dispersion forces, where its volume is 1.8% larger.", "With an eighth of the points on the mesh for the Fermi surface, λ comes out within 1%. The full mesh's density of states is within 3% of the converged one. The phonons' own mesh wasn't refined. The phonons were calculated directly at none of the wavevectors that would double the primitive cell, so an instability there could be missed."]}, "run_times": {"this_property": ["r²SCAN single point (14 atoms, 32 k-points): 19 s on 4 vCPUs (Intel Xeon).", "r²SCAN single point (14 atoms, 240 k-points): 10 s on 16 vCPUs (AMD EPYC).", "r²SCAN relaxation (14 atoms, 120 k-points, 7 steps): 13 s on 16 vCPUs (AMD EPYC).", "r²SCAN DFPT electron–phonon coupling with its ground state, Boltzmann resistivity and Eliashberg equations (14 atoms, 243 k-points, 9-point q-mesh, 4,608-point fine k- and q-mesh): 83 min on 60 vCPUs (Intel Xeon).", "Together these used 83 vCPU-hours."]}}